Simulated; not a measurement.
{"material": "P2₁/m TaSe₃(001) on P-6m2 WC(10-10)", "family": "joints between two conductors", "design": {"substrate": "WC", "film": "TaSe3", "fit": 1}, "method": "One abrupt interface between two stoichiometric slabs in vacuum, at 0 K, with the film strained to the substrate. Indices are on the axes of each space group's standard setting. Each crystal was relaxed beforehand in r²SCAN+rVV10 in VASP. The learned potential PET-MAD ranked its faces and endings, and with D3 chose the arrangement, and but for magnetic metals and some other magnets set the film's thinning and inner displacements and each slab's far face, which DFT holds as they are. r²SCAN+rVV10 in our DFT code (PAW, 480 eV, dipole correction) relaxed up to 6 Å on each side of the interface, and the same atoms of each slab alone, for up to three pairs of endings. The values are those of the pair with the highest work of separation less the cost of its two cuts, which is the potential's less what the bare slabs gain in DFT.", "check_against_measurements": {"summary": "The works were compared with published values for 30 pairs. The 6 pairs of solid elements, whose values rest on estimated surface energies, were 0.27 J/m² off (root mean square), but the 24 of a metal on a carbide, nitride or boride, mostly measured as liquid drops and then raised by 28% (the median by which the solid metals' calculated surface energies exceed their liquids' measured surface tensions), were 1.3 J/m² too high on average, and their differences hardly beat predicting none (1.15 against 1.26 J/m²). The work functions of 41 faces, nearly all of elements, were 0.31 eV off, and 0.11 eV too low on average. Works between other compounds, and the distance, are unchecked. About a fifth of the library was added after this comparison: most of its magnets, ordered alloys and semimetals, every crystal of over 24 atoms, and those with Pr, Nd or a noble gas.", "properties": {"work of separation": {"bar": "missed, with an error in a change of 1.18 J/m², against a bar of 0.45 and 1.44 for predicting no change", "least_change_taken_as_resolved": "1.45 J/m²"}, "contact potential": {"bar": "missed, with an error in a change of 0.41 eV, against a bar of 0.30 and 0.82 for predicting no change", "least_change_taken_as_resolved": "0.45 eV"}}}, "warnings": ["Nothing tests how far the two crystals would react in time, or whether this interface could be grown. Other faces, endings or oxygen contents can give very different values."], "caution": "Some of these results are doubtful; see the notes after them.", "substrate": {"formula": "WC", "space_group": "P-6m2", "lattice_lengths_A": [2.905, 2.905, 2.833], "face": "(10-10)", "cells_in_the_ending": 1, "outer_planes_before_relaxing": "C, W at 0.8 Å, C at 2.5 Å", "on_the_relaxed_bare_face": "each element's outermost atom lies at a depth of 0.0 Å for C and 0.6 Å for W", "bare_work_function_eV": 5.47}, "film": {"formula": "TaSe3", "space_group": "P2_1/m", "lattice_lengths_A": [9.876, 3.516, 10.539], "face": "(001)", "cells_in_the_ending": 1, "outer_planes_before_relaxing": "Se, Se₂ at 0.6 Å, Ta at 1.1 Å, Ta at 2.5 Å", "on_the_relaxed_bare_face": "each element's outermost atom lies at a depth of 0.0 Å for Se and 1.5 Å for Ta", "note": "The lattice lengths are the unstrained crystal's, and the bare levels the strained film's.", "bare_work_function_eV": 5.66}, "fit": "3 cells of TaSe₃(001) on 12 of WC(10-10), with [010] along [2-429], in 98.8 Å² and 216 atoms; the film is strained by −1.1% and −4.2% in the plane and +3.2% along its normal", "values": {"work_of_separation_J_per_m2": 1.11, "shortest_distance_across_A": 1.94, "contact_potential_eV": 0.19}, "standard_errors": {}, "definitions": {"work_of_separation_J_per_m2": "The energy to part the interface into two relaxed slabs, with the film still strained.", "shortest_distance_across_A": "The shortest distance between an atom of the substrate and one of the film.", "contact_potential_eV": "The film's work function less the substrate's, on the bare faces that join."}, "search": ["the learned potential PET-MAD, with D3's dispersion, relaxed 32 placings, and has a work of separation of 0.64 J/m² for this one", "WC ends, before relaxing and in one cell of its face, in C, W at 0.8 Å, C at 2.5 Å", "TaSe₃ ends, before relaxing and in one cell of its face, in Se, Se₂ at 0.6 Å, Ta at 1.1 Å, Ta at 2.5 Å"], "other_endings": [], "bonding": "shortest distance across 1.94 Å (Se–C, the film's atom first); contacts within 1.17 times their covalent radii and 0.7 Å of both atoms' shortest: Se–C 5.1 per nm² at 1.94–2.20 Å, Ta–C 4.1 per nm² at 2.21–2.43 Å, Se–W 2.0 per nm² at 2.85–2.87 Å", "structure": {"cell_A": [[8.499, 5.81, 0.0], [-8.499, 5.81, 0.0], [0.0, 0.0, 46.08]], "symbols": "W C W C W C W C W C W C W C W C W C W C W C W C W C W C W C W C W C W C W C W C W C W C W C W C W C W C W C W C W C W C W C W C W C W C W C W C W C W C W C W C W C W C W C W C W C W C W C W C W C W C W C W C W C W C W C W C W C W C W C W C Se Se Se Ta Ta Se Se Se Se Se Se Ta Ta Se Se Se Se Se Se Ta Ta Se Se Se Se Se Se Ta Ta Se Se Se Se Se Se Ta Ta Se Se Se Se Se Se Ta Ta Se Se Se Se Se Se Ta Ta Se Se Se Se Se Se Ta Ta Se Se Se Se Se Se Ta Ta Se Se Se Se Se Se Ta Ta Se Se Se Se Se Se Ta Ta Se Se Se Se Se Se Ta Ta Se Se Se", "substrate_atoms": 120, "positions_from_the_learned_potential_A": [[-5.67, 5.81, 6.79], [-4.25, 7.26, 7.51], [-5.67, 7.26, 9.22], [-4.25, 5.81, 10.08], [-5.67, 5.81, 11.75], [-4.25, 7.26, 12.59], [-5.66, 7.26, 14.27], [-4.26, 5.81, 15.1], [-5.64, 5.8, 16.79], [-4.22, 7.23, 17.54], [-2.84, 2.9, 6.79], [-1.42, 4.36, 7.51], [-2.83, 4.36, 9.22], [-1.42, 2.9, 10.08], [-2.83, 2.9, 11.75], [-1.42, 4.36, 12.59], [-2.83, 4.35, 14.27], [-1.41, 2.9, 15.11], [-2.86, 2.95, 16.78], [-1.42, 4.38, 17.35], [-2.84, 5.81, 6.79], [-1.42, 7.26, 7.51], [-2.83, 7.26, 9.22], [-1.42, 5.81, 10.08], [-2.83, 5.81, 11.75], [-1.42, 7.26, 12.59], [-2.83, 7.27, 14.27], [-1.42, 5.8, 15.06], [-2.82, 5.78, 16.78], [-1.41, 7.24, 17.29], [-2.84, 8.71, 6.79], [-1.42, 10.17, 7.51], [5.66, 4.36, 9.22], [-1.42, 8.71, 10.08], [-2.83, 8.71, 11.75], [-1.42, 10.17, 12.59], [5.67, 4.36, 14.29], [-1.42, 8.72, 15.11], [-2.81, 8.72, 16.81], [-1.4, 10.2, 17.62], [8.5, 5.81, 6.79], [1.41, 1.45, 7.51], [-0.0, 1.45, 9.22], [-7.09, 5.81, 10.08], [0.0, 0.0, 11.75], [1.42, 1.45, 12.59], [0.0, 1.45, 14.28], [-7.09, 5.81, 15.12], [-8.47, 5.82, 16.83], [1.45, 1.48, 17.6], [-0.0, 2.9, 6.79], [1.41, 4.36, 7.51], [-0.0, 4.36, 9.22], [1.41, 2.9, 10.08], [0.0, 2.9, 11.75], [1.42, 4.36, 12.59], [0.01, 4.35, 14.26], [1.42, 2.9, 15.11], [-0.01, 2.9, 16.8], [1.41, 4.38, 17.52], [-0.0, 5.81, 6.79], [1.41, 7.26, 7.51], [-0.0, 7.26, 9.22], [1.41, 5.81, 10.08], [-0.0, 5.81, 11.75], [1.42, 7.26, 12.59], [0.0, 7.27, 14.27], [1.43, 5.81, 15.09], [-0.01, 5.83, 16.77], [1.42, 7.26, 17.42], [-0.0, 8.71, 6.79], [1.41, 10.17, 7.51], [-0.0, 10.17, 9.22], [1.41, 8.71, 10.08], [-0.0, 8.71, 11.75], [1.42, 10.17, 12.59], [0.0, 10.18, 14.28], [1.41, 8.73, 15.11], [0.04, 8.68, 16.78], [1.41, 10.17, 17.59], [2.83, 2.9, 6.79], [4.25, 4.36, 7.51], [2.83, 4.36, 9.22], [4.24, 2.9, 10.08], [2.83, 2.9, 11.75], [4.25, 4.36, 12.59], [2.84, 4.35, 14.27], [-4.25, 8.71, 15.11], [2.84, 2.9, 16.8], [4.22, 4.32, 17.6], [2.83, 5.81, 6.79], [4.25, 7.26, 7.51], [2.83, 7.26, 9.22], [4.24, 5.81, 10.08], [2.83, 5.81, 11.75], [4.25, 7.26, 12.59], [2.84, 7.26, 14.27], [4.26, 5.81, 15.11], [2.81, 5.82, 16.78], [4.26, 7.26, 17.56], [2.83, 8.71, 6.79], [-4.25, 4.36, 7.51], [-5.67, 4.36, 9.22], [4.24, 8.71, 10.08], [2.83, 8.71, 11.75], [-4.25, 4.36, 12.59], [-5.67, 4.36, 14.27], [4.25, 8.71, 15.1], [2.84, 8.71, 16.82], [-4.26, 4.35, 17.42], [5.66, 5.81, 6.79], [-1.42, 1.45, 7.51], [5.66, 7.26, 9.22], [7.08, 5.81, 10.08], [5.67, 5.81, 11.75], [-1.42, 1.45, 12.59], [5.67, 7.25, 14.28], [7.08, 5.81, 15.15], [5.64, 5.8, 16.83], [-1.41, 1.42, 17.6], [1.24, 7.96, 39.29], [-0.52, 10.51, 38.43], [-0.7, 2.15, 38.07], [1.99, 9.9, 37.79], [6.93, 6.17, 36.35], [1.14, 8.12, 36.11], [-1.24, 2.89, 35.78], [-7.59, 5.61, 35.67], [6.98, 6.08, 33.59], [0.63, 8.82, 33.51], [-1.74, 3.51, 33.11], [-7.54, 5.53, 32.91], [5.89, 7.55, 31.4], [0.1, 9.5, 31.2], [-0.08, 1.13, 30.84], [-2.12, 4.04, 30.26], [6.1, 7.21, 28.59], [1.22, 8.19, 28.02], [-7.45, 5.63, 27.66], [-1.92, 3.71, 27.46], [0.18, 9.61, 25.95], [-2.79, 1.94, 25.75], [0.5, 0.51, 25.34], [2.65, 9.05, 25.26], [0.24, 9.52, 23.18], [-3.26, 2.52, 23.26], [-0.01, 0.9, 21.67], [2.76, 8.93, 22.66], [7.1, 5.83, 19.59], [-4.18, 3.87, 20.77], [1.14, 10.67, 19.5], [-0.98, 2.58, 19.29], [-1.6, 6.02, 39.29], [-3.35, 8.57, 38.43], [4.96, 6.03, 38.07], [-0.84, 7.96, 37.79], [4.1, 4.23, 36.35], [-1.69, 6.18, 36.11], [4.43, 6.76, 35.78], [-1.93, 9.48, 35.67], [4.15, 4.15, 33.59], [-2.2, 6.89, 33.51], [3.93, 7.39, 33.11], [-1.88, 9.41, 32.91], [3.06, 5.62, 31.4], [-2.74, 7.56, 31.2], [5.58, 5.01, 30.84], [3.54, 7.92, 30.26], [3.27, 5.27, 28.59], [-1.61, 6.25, 28.02], [-1.78, 9.5, 27.66], [3.75, 7.58, 27.46], [-2.66, 7.67, 25.95], [2.87, 5.81, 25.75], [6.16, 4.38, 25.34], [-0.18, 7.11, 25.26], [-2.6, 7.6, 23.18], [2.41, 6.39, 23.25], [5.63, 5.1, 21.67], [-0.09, 6.97, 22.66], [4.25, 4.08, 19.81], [1.58, 7.58, 20.82], [-1.82, 9.08, 19.32], [4.59, 6.73, 19.43], [-4.43, 4.08, 39.29], [-6.19, 6.63, 38.43], [2.13, 4.09, 38.07], [-3.67, 6.02, 37.79], [1.27, 2.3, 36.35], [-4.52, 4.25, 36.11], [1.6, 4.83, 35.78], [-4.76, 7.55, 35.67], [1.32, 2.21, 33.59], [-5.03, 4.95, 33.51], [1.1, 5.45, 33.11], [-4.71, 7.47, 32.91], [0.23, 3.68, 31.4], [-5.57, 5.63, 31.2], [2.75, 3.07, 30.84], [0.71, 5.98, 30.26], [0.43, 3.34, 28.59], [-4.44, 4.32, 28.02], [-4.62, 7.57, 27.66], [0.92, 5.65, 27.46], [-5.49, 5.73, 25.95], [0.04, 3.87, 25.75], [3.33, 2.45, 25.34], [-3.02, 5.18, 25.26], [-5.43, 5.67, 23.2], [-0.42, 4.44, 23.24], [2.81, 2.99, 21.74], [-2.91, 5.04, 22.66], [1.45, 1.75, 19.8], [-1.33, 5.76, 20.77], [-4.45, 7.24, 19.51], [1.65, 4.38, 19.48]], "relaxed_positions_A": [[-5.67, 5.81, 6.79], [-4.25, 7.26, 7.51], [-5.67, 7.26, 9.22], [-4.25, 5.81, 10.08], [-5.67, 5.81, 11.75], [-4.25, 7.26, 12.59], [-5.66, 7.26, 14.27], [-4.25, 5.8, 15.1], [-5.65, 5.8, 16.77], [-4.25, 7.23, 17.51], [-2.84, 2.9, 6.79], [-1.42, 4.36, 7.51], [-2.83, 4.36, 9.22], [-1.42, 2.9, 10.08], [-2.83, 2.9, 11.75], [-1.42, 4.36, 12.59], [-2.83, 4.35, 14.26], [-1.41, 2.89, 15.1], [-2.85, 2.91, 16.78], [-1.4, 4.36, 17.34], [-2.84, 5.81, 6.79], [-1.42, 7.26, 7.51], [-2.83, 7.26, 9.22], [-1.42, 5.81, 10.08], [-2.83, 5.81, 11.75], [-1.42, 7.26, 12.59], [-2.83, 7.27, 14.27], [-1.42, 5.81, 15.07], [-2.81, 5.78, 16.77], [-1.43, 7.24, 17.36], [-2.84, 8.71, 6.79], [-1.42, 10.17, 7.51], [5.66, 4.36, 9.22], [-1.42, 8.71, 10.08], [-2.83, 8.71, 11.75], [-1.42, 10.17, 12.59], [5.66, 4.35, 14.27], [-1.42, 8.73, 15.11], [-2.81, 8.73, 16.83], [-1.39, 10.26, 17.54], [8.5, 5.81, 6.79], [1.41, 1.45, 7.51], [-0.0, 1.45, 9.22], [-7.09, 5.81, 10.08], [0.0, 0.0, 11.75], [1.42, 1.45, 12.59], [0.0, 1.45, 14.26], [-7.07, 5.82, 15.1], [-8.49, 5.83, 16.76], [1.44, 1.49, 17.59], [-0.0, 2.9, 6.79], [1.41, 4.36, 7.51], [-0.0, 4.36, 9.22], [1.41, 2.9, 10.08], [0.0, 2.9, 11.75], [1.42, 4.36, 12.59], [0.0, 4.35, 14.26], [1.41, 2.91, 15.11], [-0.02, 2.9, 16.79], [1.41, 4.39, 17.48], [-0.0, 5.81, 6.79], [1.41, 7.26, 7.51], [-0.0, 7.26, 9.22], [1.41, 5.81, 10.08], [0.0, 5.81, 11.75], [1.42, 7.26, 12.59], [0.0, 7.27, 14.26], [1.42, 5.82, 15.09], [-0.02, 5.84, 16.76], [1.42, 7.28, 17.42], [-0.0, 8.71, 6.79], [1.41, 10.17, 7.51], [-0.0, 10.17, 9.22], [1.41, 8.71, 10.08], [0.0, 8.71, 11.75], [1.42, 10.17, 12.59], [0.0, 10.17, 14.27], [1.41, 8.73, 15.11], [0.02, 8.71, 16.78], [1.41, 10.2, 17.53], [2.83, 2.9, 6.79], [4.25, 4.36, 7.51], [2.83, 4.36, 9.22], [4.24, 2.9, 10.08], [2.83, 2.9, 11.75], [4.25, 4.36, 12.59], [2.83, 4.36, 14.27], [-4.24, 8.71, 15.13], [2.83, 2.91, 16.78], [4.21, 4.32, 17.59], [2.83, 5.81, 6.79], [4.25, 7.26, 7.51], [2.83, 7.26, 9.22], [4.24, 5.81, 10.08], [2.83, 5.81, 11.75], [4.25, 7.26, 12.59], [2.83, 7.26, 14.27], [4.24, 5.8, 15.1], [2.82, 5.82, 16.76], [4.25, 7.22, 17.53], [2.83, 8.71, 6.79], [-4.25, 4.36, 7.51], [-5.67, 4.36, 9.22], [4.24, 8.71, 10.08], [2.83, 8.71, 11.75], [-4.25, 4.36, 12.59], [-5.67, 4.36, 14.27], [4.26, 8.71, 15.11], [2.84, 8.71, 16.8], [-4.25, 4.34, 17.44], [5.66, 5.81, 6.79], [-1.42, 1.45, 7.51], [5.66, 7.26, 9.22], [7.08, 5.81, 10.08], [5.67, 5.81, 11.75], [-1.42, 1.45, 12.59], [5.66, 7.26, 14.27], [7.08, 5.81, 15.1], [5.66, 5.79, 16.77], [-1.43, 1.37, 17.56], [1.2, 7.89, 39.24], [-0.56, 10.44, 38.37], [-0.74, 2.09, 38.01], [1.95, 9.83, 37.74], [6.89, 6.1, 36.3], [1.1, 8.05, 36.06], [-1.28, 2.82, 35.73], [-7.63, 5.54, 35.62], [6.94, 6.02, 33.54], [0.59, 8.75, 33.45], [-1.78, 3.44, 33.06], [-7.58, 5.46, 32.85], [5.85, 7.49, 31.35], [0.06, 9.43, 31.14], [-0.12, 1.07, 30.78], [-2.16, 3.98, 30.21], [6.06, 7.14, 28.54], [1.18, 8.12, 27.96], [-7.49, 5.56, 27.6], [-1.96, 3.64, 27.4], [0.14, 9.54, 25.89], [-2.83, 1.87, 25.7], [0.46, 0.44, 25.28], [2.61, 8.98, 25.21], [0.2, 9.44, 23.13], [-3.3, 2.47, 23.19], [-0.0, 0.79, 21.63], [2.71, 8.85, 22.58], [7.04, 5.73, 19.5], [-4.22, 3.79, 20.69], [1.07, 10.7, 19.41], [-1.1, 2.54, 19.4], [-1.63, 5.95, 39.24], [-3.39, 8.5, 38.37], [4.92, 5.96, 38.01], [-0.88, 7.89, 37.74], [4.06, 4.17, 36.3], [-1.73, 6.11, 36.06], [4.39, 6.7, 35.73], [-1.97, 9.41, 35.62], [4.11, 4.08, 33.54], [-2.24, 6.82, 33.45], [3.89, 7.32, 33.06], [-1.92, 9.34, 32.85], [3.02, 5.55, 31.35], [-2.78, 7.5, 31.14], [5.54, 4.94, 30.78], [3.5, 7.85, 30.21], [3.23, 5.21, 28.54], [-1.65, 6.18, 27.96], [-1.82, 9.44, 27.6], [3.71, 7.51, 27.4], [-2.7, 7.6, 25.89], [2.83, 5.74, 25.7], [6.12, 4.32, 25.28], [-0.22, 7.05, 25.21], [-2.62, 7.52, 23.13], [2.37, 6.33, 23.19], [5.51, 5.13, 21.66], [-0.12, 6.89, 22.57], [4.22, 4.02, 19.81], [1.49, 7.59, 20.7], [-1.91, 8.9, 19.56], [4.54, 6.65, 19.4], [-4.47, 4.01, 39.24], [-6.23, 6.57, 38.37], [2.09, 4.02, 38.01], [-3.71, 5.96, 37.74], [1.23, 2.23, 36.3], [-4.56, 4.18, 36.06], [1.56, 4.76, 35.73], [-4.8, 7.48, 35.62], [1.28, 2.14, 33.54], [-5.07, 4.88, 33.45], [1.06, 5.38, 33.06], [-4.75, 7.4, 32.85], [0.19, 3.61, 31.35], [-5.61, 5.56, 31.14], [2.71, 3.0, 30.78], [0.67, 5.91, 30.21], [0.39, 3.27, 28.54], [-4.48, 4.25, 27.96], [-4.66, 7.5, 27.6], [0.88, 5.58, 27.4], [-5.53, 5.67, 25.89], [0.0, 3.81, 25.7], [3.29, 2.38, 25.28], [-3.06, 5.11, 25.21], [-5.45, 5.57, 23.14], [-0.47, 4.38, 23.19], [2.75, 2.95, 21.72], [-2.95, 4.98, 22.57], [1.4, 1.74, 19.78], [-1.37, 5.68, 20.69], [-4.52, 7.17, 19.43], [1.63, 4.35, 19.4]], "largest_force_eV_per_A": 0.13}, "notes_on_the_results": {"warnings": ["The joined cell has rearranged, moving an atom of Ta in TaSe₃ by 1.7 Å, and another search could end elsewhere.", "In the joined cell, through much of the slab of TaSe₃, some distances between neighbours have changed by about 0.3 Å beyond any strain, so it may no longer have the structure that is named."]}, "run_times": ["structure search with the learned potential PET-MAD and D3 (216 atoms): 395 s on 16 vCPUs (AMD EPYC).", "r²SCAN+rVV10 relaxation of a slab in our DFT code, 3 runs (96 to 216 atoms): 229 to 1,608 s each on 16 vCPUs (AMD EPYC, Intel Xeon).", "r²SCAN+rVV10 single point of a slab in our DFT code (216 atoms): 342 s on 60 vCPUs (AMD EPYC).", "r²SCAN+rVV10 single point of a slab in our DFT code, 2 runs (96 to 120 atoms): 170 to 229 s each on 16 vCPUs (Intel Xeon)."]}